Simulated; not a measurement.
{"formula": "Zn4SeS3", "space_group": "P-43m", "property": "band gap's change with temperature", "method": {"name": "the non-adiabatic theory of Allen, Heine and Cardona, with r²SCAN's electrons and harmonic phonons from displaced atoms in a supercell, and a learned potential's thermal expansion", "program": "VASP 6.6.1, with our DFT code for the Born charges, the electronic permittivity and the expansion's effect on the gap; UPET 0.3.1 for the learned potentials; phonopy 4.13.0 to test the phonons; and our own scripts for the force constants, the longest polar waves, Fröhlich's estimate and the expansion", "known_error": "In our tests on tetrahedral group IV, III–V and II–VI semiconductors, 12 slopes near 300 K were typically 12% off measurement, mostly too gentle, and 15 zero-point shifts 40% off (most against the values in Miglio et al., arXiv:2011.12765), mostly too large in size, but other crystals may err far more: in LiH the method missed nearly all of the gap's measured fall from 0 to 300 K."}, "notes": ["Each shift, and each change of the cell, is from the static crystal, whose atoms are at rest. A band edge's shift is positive upward in energy. The edges' wave vectors are the ground state's, and a real or warm crystal may order its valleys otherwise. Excitons, spin–orbit coupling and the phonons' anharmonicity are left out.", "The thermal expansion is by the quasi-harmonic approximation to first order, in the learned potential PET-OMAD, on a structure that the potential relaxed and DFT didn't. Its strains are put on the cell that is given, and DFT gives their effect on the gap.", "Such potentials' expansions are typically 10 to 20% off measurement, and sometimes far more.", "The phonons were calculated in one supercell, of 64 atoms and with one wave vector for its electrons, and interpolated to a mesh of 16×16×16, with a correction for longer polar waves.", "The interpolation has the atoms' dipoles but not their quadrupoles, which overstates the piezoelectric coupling to sound, and can steepen the gap's fall by a few hundredths of a meV/K.", "Fröhlich's binding, αħω, is what the field of the polar phonons alone would give a carrier at its band edge, and is only for comparison. Its mass is the square of the mean of √m over directions and over the edge's bands, a polar phonon's energy from the edge.", "The gap at 300 K is the ground state's gap plus the shift, so it has that gap's error.", "The remaining notes are on the crystal's structure and ground state.", "The gap in r²SCAN is typically 20 to 30% too narrow, by our tests."], "values": {"slope_at_300_K_meV_per_K": -0.46, "zero_point_shift_meV": -112, "shift_at_300_K_meV": -199, "change_from_0_to_300_K_meV": -87, "band_gap_at_300_K_in_r²SCAN_eV": 2.2, "by_vibrations_at_a_fixed_lattice": {"slope_at_300_K_meV_per_K": -0.37, "zero_point_shift_meV": -92, "shift_at_300_K_meV": -166}, "by_thermal_expansion": {"slope_at_300_K_meV_per_K": -0.08, "zero_point_shift_meV": -21, "shift_at_300_K_meV": -34}, "valence_edge_at_a_fixed_lattice": {"at": "Γ", "slope_at_300_K_meV_per_K": 0.15, "zero_point_shift_meV": 48, "shift_at_300_K_meV": 76}, "conduction_edge_at_a_fixed_lattice": {"at": "Γ", "slope_at_300_K_meV_per_K": -0.22, "zero_point_shift_meV": -44, "shift_at_300_K_meV": -90}, "frohlich_coupling": {"hole": 0.99, "electron": 0.5}, "frohlich_binding_meV": {"hole": 39, "electron": 20}, "frohlich_mass_m_e": {"hole": 0.73, "electron": 0.18}, "mean_electronic_permittivity": 5.7, "mean_static_permittivity": 8.8, "mean_polar_phonon_meV": 40, "mean_phonon_meV": 25, "rms_displacement_along_one_axis_pm": {"S": {"0 K": 4.9, "300 K": 8.9}, "Zn": {"0 K": 4.7, "300 K": 10.2}, "Se": {"0 K": 4.1, "300 K": 8.9}}, "volume_change_in_a_learned_potential_percent": {"0 K": 0.52, "300 K": 0.84}}, "structure": {"cell": {"a": 5.459}, "sites": [["Zn", "4e", 0.2563, 0.2563, 0.2563], ["Se", "1a", 0, 0, 0], ["S", "3c", 0, 0.5, 0.5]], "relaxed_in": "r²SCAN", "starting_structure": "an ordered model of a disordered alloy, made by putting other elements into a structure from the Materials Project or the Crystallography Open Database and relaxing it with the learned potential PET-OMat"}, "ground_state": {"method": "r²SCAN", "program": "our DFT code", "energy_above_hull_meV_per_atom": 8, "band_gap_eV": 2.4, "magnetic_order": "none"}, "notes_on_the_results": {"notes": ["A second learned potential, PET-MAD, gives its own expansion, likewise of a structure that it relaxed, which moves the gap by −21 meV at 0 K and −37 meV at 300 K, with a slope of −0.095 meV/K.", "Halving that mesh moves the shifts at 0 and 300 K by 13 and 7 meV, and the slope by 0.04 meV/K.", "In VASP's runs for the vibrations, the gap between the wave vectors of the ground state's edges is 2.40 eV before any shift."]}, "run_times": {"this_property": ["Our DFT code, r²SCAN single point, 8 runs (8 atoms): from 6 s to 9 s (both of those: 256 k-points) on 4 vCPUs, summing to 56 s.", "Our DFT code, r²SCAN DFPT permittivity and Born charges with their ground state (8 atoms, 5×5×5 k-mesh, 5×5×5 k-mesh for the density and further k-points of its own for the field's response): 14 s on 4 vCPUs (AMD EPYC).", "The learned potential PET-OMAD, relaxation, and quasi-harmonic phonons in supercells (8-atom unit cell): 72 s on 4 vCPUs (AMD EPYC).", "Our DFT code, r²SCAN single point with band energies, 7 runs (8 atoms, 54 k-points, bands at 18 k-points): 6 to 9 s each on 4 vCPUs, summing to 49 s.", "The learned potential PET-MAD, relaxation, and quasi-harmonic phonons in supercells (8-atom unit cell): 86 s on 4 vCPUs (AMD EPYC)."]}}